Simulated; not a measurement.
{"formula": "NbMo4", "space_group": "C2/m", "property": "electric field gradients and quadrupole couplings", "method": {"name": "r²SCAN", "program": "dft", "known_error": "In our tests on 74 crystals, 83 quadrupole couplings of various elements lay typically 10% from the measured ones, and within 25% four times in five, though small ones can be far off."}, "notes": ["The gradients are for atoms at rest. Vzz is the tensor's principal value of largest size. A coupling is the size of eQVzz/h, for the isotope's tabulated quadrupole moment Q (Stone, IAEA, INDC(NDS)-0833, 2021). A site's number counts its element's sites in the structure's order."], "caution": "Some of these results are doubtful; see the notes after them.", "values": {"sites": {"Nb": {"Vzz_1e21_V_per_m2": 2.09, "asymmetry": 0.14, "Vzz_axis": "along c (towards a neighbouring Nb)", "isotope": "93Nb", "quadrupole_coupling_size_MHz": 16.2, "highest_NQR_line_MHz": 2.69}, "Mo1": {"Vzz_1e21_V_per_m2": -1.2, "asymmetry": 0.76, "isotope": "95Mo", "quadrupole_coupling_size_MHz": 0.641, "highest_NQR_line_MHz": 0.176}, "Mo2": {"Vzz_1e21_V_per_m2": -1.39, "asymmetry": 0.47, "isotope": "95Mo", "quadrupole_coupling_size_MHz": 0.74, "highest_NQR_line_MHz": 0.213}}}, "structure": {"cell": {"a": 13.07, "b": 4.491, "c": 2.76, "beta": 97.99}, "sites": [["Nb", "2a", 0, 0, 0], ["Mo", "4i", 0.2012, 0, 0.7964], ["Mo", "4i", 0.3978, 0, 0.5977]], "relaxed_in": "r²SCAN", "starting_structure": "a calculated one from the Alexandria database"}, "ground_state": {"method": "r²SCAN", "program": "dft", "energy_above_hull_meV_per_atom": 14, "magnetic_order": "none"}, "notes_on_the_results": {"notes": ["At Nb, a coarser mesh of k-points changes the gradient by 8%.", "By Löwdin's projections, Nb's d orbitals hold 4.32 electrons, and dxy + dx²−y² − (dxz + dyz)/2 − dz² is −0.07, with z along the axis of Vzz. These counts move charge from anions to cations, so they compare only between sites with like neighbours, and to about 0.03 electron. A positive imbalance makes Vzz more positive, but uneven p orbitals, which aren't counted, often outweigh it.", "At Mo1 and Mo2, a coarser mesh of k-points may change the gradient by up to a quarter, or by 0.04 × 10²¹ V/m² where it is small."]}, "run_times": {"this_property": ["r²SCAN single point with electric field gradients, 2 runs (5 atoms): 9 s (2,432 k-points) and 17 s (4,800 k-points) on 16 vCPUs (AMD EPYC).", "r²SCAN single point (5 atoms, 1,080 k-points): 20 s on 4 vCPUs (AMD EPYC).", "Together these used 8.3 vCPU-minutes."]}}